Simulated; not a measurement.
{"formula": "Sc4MnZn3", "space_group": "P4/mmm", "property": "plasma frequency and Fermi velocity", "method": {"name": "r²SCAN", "program": "The DFT code and BoltzTraP2 26.3.1", "known_error": "In our tests on 28 metals, its plasma frequencies missed the measured ones by 13% in the median and were mostly too high, most of all in the magnets Fe and FeSn, at 1.7 and 2.6 times the measured."}, "notes": ["BoltzTraP2 interpolated the bands from 360 irreducible k-points. The sums over the Fermi surface are at 300 K, without spin–orbit coupling. The plasma frequency is Drude's, unscreened. All electrons are taken to have one mean free path λ, which isn't calculated. Correlations that make electrons heavier are left out.", "These are the figures of the magnetic order that is given, and can change much with that order.", "The remaining notes are on the crystal's structure and ground state.", "r²SCAN can give a metal moments that are too large, or that the real one lacks, and can choose the wrong order."], "caution": "The crystal's structure or ground state is in some doubt; see the notes after the results.", "structure": {"cell": {"a": 3.341, "c": 13.42}, "sites": [["Sc", "2g", 0, 0, 0.1268], ["Sc", "2g", 0, 0, 0.3759], ["Mn", "1c", 0.5, 0.5, 0], ["Zn", "1d", 0.5, 0.5, 0.5], ["Zn", "2h", 0.5, 0.5, 0.2511]], "relaxed_in": "r²SCAN", "starting_structure": "a calculated one from the Alexandria database"}, "values": {"plasma_frequency_eV": 3.86, "rms_fermi_velocity_1e5_m_per_s": 3.43, "resistivity_times_mean_free_path_1e-16_ohm_m2": 13.0, "lowest_plasma_frequency_eV": 3.2, "highest_plasma_frequency_eV": 4.16, "resistivity_times_mean_free_path_along_best_axis_1e-16_ohm_m2": 11.1, "resistivity_times_mean_free_path_along_worst_axis_1e-16_ohm_m2": 19.8, "spin_polarisation_of_current_percent": 36}, "ground_state": {"method": "r²SCAN", "program": "dft", "energy_above_hull_meV_per_atom": 22, "magnetic_order": "ferromagnetic", "kind_of_order_is_decided_in_this_method": false}, "notes_on_the_results": {"notes": ["The plasma frequency is 4.16 eV in the ab plane and 3.20 along c, with a root mean square of 3.86.", "The resistivity times λ is 11.1 × 10⁻¹⁶ Ω m² in the ab plane and 19.8 along c, with a harmonic mean of 13.0.", "The mean plasma frequency is 3.19 eV for the majority spin and 2.19 eV for the minority spin, which add in squares. In these sums the two spins have 0.32 and 0.58 states per eV and atom, with root-mean-square velocities of 4.74 and 2.42 × 10⁵ m/s. With one relaxation time, the current's spin polarisation is 36%, in favour of the majority spin.", "The remaining notes are on the crystal's structure and ground state.", "The magnetic order is undecided, since the lowest states are too close to rank with confidence."]}, "run_times": {"this_property": ["r²SCAN single point with band energies, 5 runs (8 atoms, 576 k-points, spin-polarised): from 13 s to 27 s (both of those: bands at 320 k-points) on 16 vCPUs (AMD EPYC), summing to 97 s.", "BoltzTraP2, band interpolation and Boltzmann transport, 3 runs (8 atoms, 15 bands): from 8 s (144 irreducible k-points) to 12 s (360 irreducible k-points) on 4 vCPUs (AMD EPYC), summing to 29 s.", "Together these used 28 vCPU-minutes."]}}